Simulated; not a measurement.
{"formula": "Ta7Mo5", "space_group": "Cmmm", "property": "optical response and colour of a metal", "method": {"name": "r²SCAN", "program": "dft", "known_error": "In our tests on 21 metals, its reflectance near 633 nm missed the measured one by 4 percentage points in the median, but by 19 to 28 in copper, TiN and AuAl₂, and in an earlier test by 38 in VN."}, "notes": ["The spectrum is that of independent particles, without local fields or spin–orbit coupling. The free electrons' damping isn't calculated, but taken as 0.1 eV. The transitions between bands are smeared by 0.1 eV, and their lifetimes, which would smooth peaks and dips, are left out.", "A reflectance is a flat surface's at normal incidence, and the colour is that of its mirror reflection in daylight. They and ε are means over polarisations. The film is free-standing and has that mean ε, and the sunlight is AM1.5G. The sphere is far smaller than the wavelength, and a value for a range is a mean over photon energy.", "The lowest plasmon is taken as the first energy at which ε₁ rises through zero with an ε₂ under 2, or under 5 if that zero is sharp. The strongest peak of energy loss can lie far higher. Over 8 eV ε₁ often grazes zero, so the plasmon can be many eV wide, and another zero could have counted. Its energy hasn't been tested against measurement."], "values": {"unscreened_plasma_energy_of_free_electrons_eV": 6.67, "least_unscreened_plasma_energy_over_polarisations_eV": 5.59, "polarisation_of_plasmon_and_onset": "along c", "lowest_plasmon_eV": 14.78, "interband_onset_eV": null, "reflectance_percent": {"450 nm": 55, "550 nm": 55, "633 nm": 56, "650 nm": 57}, "permittivity_at_633_nm": {"ε1": -0.84, "ε2": 22}, "interband_ε2": {"0.5 eV": 66, "0.75 eV": 39, "1 eV": 29, "1.25 eV": 23, "1.5 eV": 22, "2 eV": 22, "3 eV": 20, "5 eV": 17}, "plasmonic_quality_−ε1/ε2_at_633_nm": 0.04, "colour_CIELAB": {"L*": 79, "a*": 1, "b*": 0, "C*": 1}, "sunlight_absorbed_by_an_opaque_piece_percent": 35, "daylight_through_a_10_nm_film_percent": 20, "width_of_hyperbolic_range_eV": 0.0, "absorption_of_a_small_sphere_in_water_um2_per_um3": {"400 to 700 nm": 12, "700 to 1350 nm": 4.7}, "mean_interband_ε2_from_800_to_2500_nm": 32}, "structure": {"cell": {"a": 6.486, "b": 19.466, "c": 3.214}, "sites": [["Ta", "2a", 0, 0, 0], ["Ta", "4i", 0, 0.1701, 0], ["Ta", "8q", 0.2399, 0.4162, 0.5], ["Mo", "2b", 0.5, 0, 0], ["Mo", "4f", 0.25, 0.25, 0.5], ["Mo", "4i", 0, 0.3303, 0]], "relaxed_in": "r²SCAN", "starting_structure": "a calculated one from the Alexandria database"}, "ground_state": {"method": "r²SCAN", "program": "dft", "energy_above_hull_meV_per_atom": 59, "magnetic_order": "none"}, "notes_on_the_results": {"notes": ["The free electrons' plasma energy is 6.67 eV (7.0 along a, 5.6 along b and 7.3 along c). The plasmon is given for light polarised along c, where the crystal conducts best. That polarisation's ε₁ first rises through zero at 2.04 eV, but with an ε₂ of 20 that is too damped to count as a plasmon. The lowest zero that is sharp, or has little loss, is the plasmon at 14.78 eV.", "For light polarised along c, the ε₂ of the transitions between bands is already over 1 at 0.3 eV, the lowest energy that is looked at, so no onset is given. A clear window, in which it stays under 1 just above the plasmon, is looked for only where the plasmon lies under 5 eV.", "At 633 nm, depending on the polarisation, it reflects 57% along a, 57% along b and 54% along c, a contrast of 3 points.", "The absorption of a small sphere of it in water has no strong, clear peak between 0.5 and 5 eV, but rises to 30 μm² per μm³ by 5 eV. The sphere's plasmon needs ε₁ near −3.5 and a small ε₂.", "From 3.54 eV to 4.10 eV, ε₁ is negative for one polarisation and positive for another, and that is the widest of several such stretches. But to count as hyperbolic it has to be larger in size than ε₂ in both, and no such range is 0.05 eV wide. Within that stretch it comes nearest at 3.72 eV, where ε is 0.10 + 17i along a, 0.37 + 17i along b and −1.4 + 18i along c."]}, "run_times": {"this_property": ["r²SCAN single point with independent-particle optics (12 atoms, 336 k-points, 168-point k-mesh for the optics, 205 bands, k·p interpolation between the k-points): 5.0 min on 4 vCPUs (Intel Xeon)."]}}